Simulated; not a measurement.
{"formula": "Ba2ZnSi2O7", "space_group": "C2/c", "property": "permittivity and refractive index", "units": {}, "notes": ["The starting structure is a measured one from the Crystallography Open Database, with 24 atoms in the primitive cell.", "A method without structure_from relaxed the crystal itself. Its time sums all of its runs on this crystal, with any search of magnetic orders. A method with structure_from starts from that ground state, whose runs its time leaves out, and so does one with relaxed_again_from, which then relaxes the crystal by its own method. Runs on elements and free atoms, which many crystals share, are mostly left out too. Machines differ, so like runs' times can differ severalfold. K-points are counted before symmetry."], "notes_on_several_methods": [{"methods": ["B3LYP", "HSE06", "HSE06+D3", "HSEsol", "PBE0", "r²SCAN0", "r²SCANh"], "note": "The force constants come from a coarser k-mesh than usual, and are corrected by the change that r²SCAN shows between the two."}], "calculated": {"the local density approximation": [{"method": "LDA", "program": "our DFT code", "structure_from": "LDA", "calculation": "the dielectric response", "qualified_as": {"refractive index": "of the electrons alone, at long wavelengths", "birefringence": "of the electrons alone, at long wavelengths; in size"}, "values": {"static permittivity": 9.2, "electronic permittivity": 3.25, "refractive index": 1.8, "birefringence": 0.0275}, "details": {"static permittivity": "a mean over directions, with 10.1 along a, 7.63 across it in the plane of a and b, and 9.86 normal to that of the calculated C2/c cell", "electronic permittivity": "a mean over directions, with 3.26 along a, 3.25 across it in the plane of a and b, and 3.24 normal to that of the calculated C2/c cell", "refractive index": "a mean over directions, with 1.81 along a, 1.8 across it in the plane of a and b, and 1.8 normal to that of the calculated C2/c cell"}, "vCPU_hours": 0.23, "longest_run": "Our DFT code, LDA DFPT Γ-point phonons, permittivity and Born charges with their ground state (24 atoms, 30 k-points, 30-point k-mesh for the density and further k-points of its own for the field's response): 51 s on 16 vCPUs (Intel Xeon)"}], "GGAs": [{"method": "BLYP", "program": "our DFT code", "structure_from": "BLYP", "calculation": "the dielectric response", "qualified_as": {"refractive index": "of the electrons alone, at long wavelengths", "birefringence": "of the electrons alone, at long wavelengths; in size"}, "values": {"static permittivity": 10.5, "electronic permittivity": 3.05, "refractive index": 1.75, "birefringence": 0.0248}, "details": {"static permittivity": "a mean over directions, with 11.5 along a, 8.33 across it in the plane of a and b, and 11.6 normal to that of the calculated C2/c cell", "electronic permittivity": "a mean over directions, with 3.07 along a, 3.04 across it in the plane of a and b, and 3.05 normal to that of the calculated C2/c cell", "refractive index": "a mean over directions, with 1.75 along a, 1.74 across it in the plane of a and b, and 1.75 normal to that of the calculated C2/c cell"}, "vCPU_hours": 0.38, "longest_run": "Our DFT code, BLYP DFPT Γ-point phonons, permittivity and Born charges with their ground state (24 atoms, 30 k-points, 30-point k-mesh for the density and further k-points of its own for the field's response): 86 s on 16 vCPUs (AMD EPYC)"}, {"method": "PBE", "program": "our DFT code", "structure_from": "PBE", "calculation": "the dielectric response", "qualified_as": {"refractive index": "of the electrons alone, at long wavelengths", "birefringence": "of the electrons alone, at long wavelengths; in size"}, "caution": "Some of these results are doubtful; see the notes after them.", "values": {"static permittivity": 10.4, "electronic permittivity": 3.15, "refractive index": 1.77, "birefringence": 0.0271}, "details": {"static permittivity": "a mean over directions, with 11.4 along a, 8.38 across it in the plane of a and b, and 11.4 normal to that of the calculated C2/c cell", "electronic permittivity": "a mean over directions, with 3.17 along a, 3.14 across it in the plane of a and b, and 3.14 normal to that of the calculated C2/c cell", "refractive index": "a mean over directions, with 1.78 along a, 1.77 across it in the plane of a and b, and 1.77 normal to that of the calculated C2/c cell"}, "vCPU_hours": 0.74, "longest_run": "Our DFT code, PBE DFPT Γ-point phonons, permittivity and Born charges with their ground state (24 atoms, 30 k-points, 48-point k-mesh for the field's response in a reduced basis): 2.8 min on 16 vCPUs (AMD EPYC)", "notes_on_the_results": {"notes": ["The k-mesh may be coarse for the vibrations. It wasn't refined further, since a small error in their forces would change the static permittivity by under 4%."]}}, {"method": "PBEsol", "program": "our DFT code", "structure_from": "PBEsol", "calculation": "the dielectric response", "qualified_as": {"refractive index": "of the electrons alone, at long wavelengths", "birefringence": "of the electrons alone, at long wavelengths; in size"}, "values": {"static permittivity": 9.81, "electronic permittivity": 3.23, "refractive index": 1.8, "birefringence": 0.028}, "details": {"static permittivity": "a mean over directions, with 10.8 along a, 8.02 across it in the plane of a and b, and 10.6 normal to that of the calculated C2/c cell", "electronic permittivity": "a mean over directions, with 3.25 along a, 3.22 across it in the plane of a and b, and 3.22 normal to that of the calculated C2/c cell", "refractive index": "a mean over directions, with 1.8 along a, 1.8 across it in the plane of a and b, and 1.79 normal to that of the calculated C2/c cell"}, "vCPU_hours": 0.16, "longest_run": "Our DFT code, PBEsol DFPT Γ-point phonons, permittivity and Born charges with their ground state (24 atoms, 30 k-points, 30-point k-mesh for the density and further k-points of its own for the field's response): 37 s on 16 vCPUs (AMD EPYC)"}, {"method": "revPBE", "program": "our DFT code", "structure_from": "revPBE", "calculation": "the dielectric response", "qualified_as": {"refractive index": "of the electrons alone, at long wavelengths", "birefringence": "of the electrons alone, at long wavelengths; in size"}, "values": {"static permittivity": 11.2, "electronic permittivity": 3.1, "refractive index": 1.76, "birefringence": 0.0268}, "details": {"static permittivity": "a mean over directions, with 12.3 along a, 8.84 across it in the plane of a and b, and 12.5 normal to that of the calculated C2/c cell", "electronic permittivity": "a mean over directions, with 3.12 along a, 3.08 across it in the plane of a and b, and 3.09 normal to that of the calculated C2/c cell", "refractive index": "a mean over directions, with 1.77 along a, 1.76 across it in the plane of a and b, and 1.76 normal to that of the calculated C2/c cell"}, "vCPU_hours": 0.16, "longest_run": "Our DFT code, revPBE DFPT Γ-point phonons, permittivity and Born charges with their ground state (24 atoms, 30 k-points, 30-point k-mesh for the density and further k-points of its own for the field's response): 36 s on 16 vCPUs (AMD EPYC)"}, {"method": "RPBE", "program": "our DFT code", "structure_from": "RPBE", "calculation": "the dielectric response", "qualified_as": {"refractive index": "of the electrons alone, at long wavelengths", "birefringence": "of the electrons alone, at long wavelengths; in size"}, "values": {"static permittivity": 11.5, "electronic permittivity": 3.08, "refractive index": 1.76, "birefringence": 0.0268}, "details": {"static permittivity": "a mean over directions, with 12.7 along a, 9.01 across it in the plane of a and b, and 12.9 normal to that of the calculated C2/c cell", "electronic permittivity": "a mean over directions, with 3.1 along a, 3.07 across it in the plane of a and b, and 3.08 normal to that of the calculated C2/c cell", "refractive index": "a mean over directions, with 1.76 along a, 1.75 across it in the plane of a and b, and 1.75 normal to that of the calculated C2/c cell"}, "vCPU_hours": 0.17, "longest_run": "Our DFT code, RPBE DFPT Γ-point phonons, permittivity and Born charges with their ground state (24 atoms, 30 k-points, 30-point k-mesh for the density and further k-points of its own for the field's response): 38 s on 16 vCPUs (AMD EPYC)"}], "GGAs with dispersion forces": [{"method": "PBE+D3", "program": "our DFT code", "structure_from": "PBE+D3", "calculation": "the dielectric response", "qualified_as": {"refractive index": "of the electrons alone, at long wavelengths", "birefringence": "of the electrons alone, at long wavelengths; in size"}, "caution": "Some of these results are doubtful; see the notes after them.", "values": {"static permittivity": 9.7, "electronic permittivity": 3.18, "refractive index": 1.78, "birefringence": 0.0279}, "details": {"static permittivity": "a mean over directions, with 10.6 along a, 7.99 across it in the plane of a and b, and 10.5 normal to that of the calculated C2/c cell", "electronic permittivity": "a mean over directions, with 3.2 along a, 3.16 across it in the plane of a and b, and 3.17 normal to that of the calculated C2/c cell", "refractive index": "a mean over directions, with 1.79 along a, 1.78 across it in the plane of a and b, and 1.78 normal to that of the calculated C2/c cell"}, "vCPU_hours": 0.86, "longest_run": "Our DFT code, PBE+D3 DFPT Γ-point phonons, permittivity and Born charges with their ground state (24 atoms, 30 k-points, 48-point k-mesh for the field's response in a reduced basis): 3.2 min on 16 vCPUs (AMD EPYC)", "notes_on_the_results": {"notes": ["The k-mesh may be coarse for the vibrations. It wasn't refined further, since a small error in their forces would change the static permittivity by under 4%."]}}, {"method": "revPBE+D3", "program": "our DFT code", "structure_from": "revPBE+D3", "calculation": "the dielectric response", "qualified_as": {"refractive index": "of the electrons alone, at long wavelengths", "birefringence": "of the electrons alone, at long wavelengths; in size"}, "values": {"static permittivity": 9.76, "electronic permittivity": 3.15, "refractive index": 1.77, "birefringence": 0.0279}, "details": {"static permittivity": "a mean over directions, with 10.7 along a, 8.05 across it in the plane of a and b, and 10.5 normal to that of the calculated C2/c cell", "electronic permittivity": "a mean over directions, with 3.17 along a, 3.14 across it in the plane of a and b, and 3.14 normal to that of the calculated C2/c cell", "refractive index": "a mean over directions, with 1.78 along a, 1.77 across it in the plane of a and b, and 1.77 normal to that of the calculated C2/c cell"}, "vCPU_hours": 0.13, "longest_run": "Our DFT code, revPBE+D3 DFPT Γ-point phonons, permittivity and Born charges with their ground state (24 atoms, 30 k-points, 30-point k-mesh for the density and further k-points of its own for the field's response): 30 s on 16 vCPUs (AMD EPYC)"}], "meta-GGAs": [{"method": "r²SCAN", "program": "our DFT code", "structure_from": "r²SCAN", "calculation": "the dielectric response", "qualified_as": {"refractive index": "of the electrons alone, at long wavelengths", "birefringence": "of the electrons alone, at long wavelengths; in size"}, "values": {"static permittivity": 9.01, "electronic permittivity": 2.99, "refractive index": 1.73, "birefringence": 0.0231}, "details": {"static permittivity": "a mean over directions, with 9.81 along a, 7.55 across it in the plane of a and b, and 9.66 normal to that of the calculated C2/c cell", "electronic permittivity": "a mean over directions, with 3.01 along a, 2.99 across it in the plane of a and b, and 2.99 normal to that of the calculated C2/c cell"}, "vCPU_hours": 0.24, "longest_run": "Our DFT code, r²SCAN DFPT Γ-point phonons, permittivity and Born charges with their ground state (24 atoms, 30 k-points, further k-points of its own for the field's response): 55 s on 16 vCPUs (Intel Xeon)"}, {"method": "r²SCAN", "program": "VASP 6.6.1", "structure_from": "r²SCAN", "calculation": "the dielectric response", "qualified_as": {"refractive index": "of the electrons alone, at long wavelengths", "birefringence": "of the electrons alone, at long wavelengths; in size"}, "notes": ["VASP calculated the response to a field from finite fields, and the vibrations at Γ from displacements in r²SCAN, for the crystal as our DFT code relaxed it."], "values": {"static permittivity": 8.97, "electronic permittivity": 2.99, "refractive index": 1.73, "birefringence": 0.0237}, "details": {"static permittivity": "a mean over directions, with 9.77 along a, 7.53 across it in the plane of a and b, and 9.62 normal to that of the calculated C2/c cell", "electronic permittivity": "a mean over directions, with 3 along a, 2.98 across it in the plane of a and b, and 2.98 normal to that of the calculated C2/c cell"}}, {"method": "r²SCAN", "program": "our DFT code", "structure_from": "r²SCAN+rVV10", "calculation": "the dielectric response", "qualified_as": {"refractive index": "of the electrons alone, at long wavelengths", "birefringence": "of the electrons alone, at long wavelengths; in size"}, "values": {"electronic permittivity": 3.01, "refractive index": 1.74, "birefringence": 0.0238}, "details": {"electronic permittivity": "a mean over directions, with 3.02 along a, 3.01 across it in the plane of a and b, and 3 normal to that of the calculated C2/c cell", "refractive index": "a mean over directions, with 1.74 along a, 1.73 across it in the plane of a and b, and 1.73 normal to that of the calculated C2/c cell"}, "vCPU_hours": 0.99, "longest_run": "Our DFT code, r²SCAN+rVV10 finite-difference Γ-point phonons with their ground state (24 atoms, 30 k-points): 3.3 min on 16 vCPUs (Intel Xeon)", "time_is_shared_with": ["r²SCAN+rVV10"]}, {"method": "r²SCAN", "program": "our DFT code", "structure_from": "r²SCAN+D4", "calculation": "the dielectric response", "qualified_as": {"refractive index": "of the electrons alone, at long wavelengths", "birefringence": "of the electrons alone, at long wavelengths; in size"}, "values": {"electronic permittivity": 3.0, "refractive index": 1.73, "birefringence": 0.0236}, "details": {"electronic permittivity": "a mean over directions, with 3.02 along a, 3 across it in the plane of a and b, and 3 normal to that of the calculated C2/c cell", "refractive index": "a mean over directions, with 1.74 along a, 1.73 across it in the plane of a and b, and 1.73 normal to that of the calculated C2/c cell"}, "vCPU_hours": 0.7, "longest_run": "Our DFT code, r²SCAN+D4 finite-difference Γ-point phonons with their ground state (24 atoms, 30 k-points): 2.2 min on 16 vCPUs (AMD EPYC)", "time_is_shared_with": ["r²SCAN+D4"]}, {"method": "r²SCAN+D3", "program": "our DFT code", "structure_from": "r²SCAN+D3", "calculation": "the dielectric response", "qualified_as": {"refractive index": "of the electrons alone, at long wavelengths", "birefringence": "of the electrons alone, at long wavelengths; in size"}, "values": {"static permittivity": 8.77, "electronic permittivity": 3.01, "refractive index": 1.73, "birefringence": 0.0237}, "details": {"static permittivity": "a mean over directions, with 9.55 along a, 7.41 across it in the plane of a and b, and 9.37 normal to that of the calculated C2/c cell", "electronic permittivity": "a mean over directions, with 3.02 along a, 3 across it in the plane of a and b, and 3 normal to that of the calculated C2/c cell", "refractive index": "a mean over directions, with 1.74 along a, 1.73 across it in the plane of a and b, and 1.73 normal to that of the calculated C2/c cell"}, "vCPU_hours": 0.28, "longest_run": "Our DFT code, r²SCAN+D3 DFPT Γ-point phonons, permittivity and Born charges with their ground state (24 atoms, 30 k-points, 30-point k-mesh for the density and further k-points of its own for the field's response): 64 s on 16 vCPUs (Intel Xeon)"}, {"method": "r²SCAN+D4", "program": "our DFT code", "structure_from": "r²SCAN+D4", "calculation": "the dielectric response", "values": {"static permittivity": 8.85}, "details": {"static permittivity": "a mean over directions, with 9.64 along a, 7.45 across it in the plane of a and b, and 9.46 normal to that of the calculated C2/c cell"}, "vCPU_hours": 0.7, "longest_run": "Our DFT code, r²SCAN+D4 finite-difference Γ-point phonons with their ground state (24 atoms, 30 k-points): 2.2 min on 16 vCPUs (AMD EPYC)", "time_is_shared_with": ["r²SCAN"]}, {"method": "r²SCAN+rVV10", "program": "our DFT code", "structure_from": "r²SCAN+rVV10", "calculation": "the dielectric response", "values": {"static permittivity": 8.69}, "details": {"static permittivity": "a mean over directions, with 9.46 along a, 7.36 across it in the plane of a and b, and 9.25 normal to that of the calculated C2/c cell"}, "vCPU_hours": 0.99, "longest_run": "Our DFT code, r²SCAN+rVV10 finite-difference Γ-point phonons with their ground state (24 atoms, 30 k-points): 3.3 min on 16 vCPUs (Intel Xeon)", "time_is_shared_with": ["r²SCAN"]}], "hybrid functionals": [{"method": "B3LYP", "program": "our DFT code", "structure_from": "B3LYP", "calculation": "the dielectric response", "qualified_as": {"refractive index": "of the electrons alone, at long wavelengths", "birefringence": "of the electrons alone, at long wavelengths; in size"}, "notes": ["Those differ slightly, which adds to the error of any difference between the runs, and can by itself fail a check."], "caution": "Some of these results are doubtful; see the notes after them.", "values": {"static permittivity": 9.54, "electronic permittivity": 2.84, "refractive index": 1.69, "birefringence": 0.0214}, "details": {"static permittivity": "a mean over directions, with 10.4 along a, 7.68 across it in the plane of a and b, and 10.5 normal to that of the calculated C2/c cell", "electronic permittivity": "a mean over directions, with 2.86 along a, 2.84 across it in the plane of a and b, and 2.84 normal to that of the calculated C2/c cell", "refractive index": "a mean over directions, with 1.69 along a, 1.68 across it in the plane of a and b, and 1.68 normal to that of the calculated C2/c cell"}, "vCPU_hours": 8.8, "longest_run": "Our DFT code, B3LYP DFPT Γ-point phonons with their ground state (24 atoms, 12 k-points): 27 min on 16 vCPUs (AMD EPYC)", "notes_on_the_results": {"notes": ["The field's k-mesh was a little too coarse. So the response is corrected by two thirds of the change that r²SCAN shows from that mesh to a converged one, since HSE06's electronic permittivity changed by about that share in our tests."]}}, {"method": "HSE06", "program": "our DFT code", "structure_from": "HSE06", "calculation": "the dielectric response", "qualified_as": {"refractive index": "of the electrons alone, at long wavelengths", "birefringence": "of the electrons alone, at long wavelengths; in size"}, "values": {"static permittivity": 9.52, "electronic permittivity": 2.87, "refractive index": 1.69, "birefringence": 0.0231}, "details": {"static permittivity": "a mean over directions, with 10.4 along a, 7.68 across it in the plane of a and b, and 10.4 normal to that of the calculated C2/c cell", "electronic permittivity": "a mean over directions, with 2.89 along a, 2.86 across it in the plane of a and b, and 2.86 normal to that of the calculated C2/c cell", "refractive index": "a mean over directions, with 1.7 along a, 1.69 across it in the plane of a and b, and 1.69 normal to that of the calculated C2/c cell"}, "vCPU_hours": 4.8, "longest_run": "Our DFT code, HSE06 DFPT permittivity and Born charges with their ground state (24 atoms, 8 k-points): 9.7 min on 16 vCPUs (AMD EPYC)"}, {"method": "HSE06+D3", "program": "our DFT code", "structure_from": "HSE06+D3", "calculation": "the dielectric response", "qualified_as": {"refractive index": "of the electrons alone, at long wavelengths", "birefringence": "of the electrons alone, at long wavelengths; in size"}, "values": {"static permittivity": 8.76, "electronic permittivity": 2.91, "refractive index": 1.7, "birefringence": 0.0243}, "details": {"static permittivity": "a mean over directions, with 9.59 along a, 7.25 across it in the plane of a and b, and 9.42 normal to that of the calculated C2/c cell", "electronic permittivity": "a mean over directions, with 2.92 along a, 2.9 across it in the plane of a and b, and 2.9 normal to that of the calculated C2/c cell", "refractive index": "a mean over directions, with 1.71 along a, 1.7 across it in the plane of a and b, and 1.7 normal to that of the calculated C2/c cell"}, "vCPU_hours": 8.0, "longest_run": "Our DFT code, HSE06+D3 DFPT Γ-point phonons with their ground state (24 atoms, 18 k-points): 10 min on 32 vCPUs (Intel Xeon)"}, {"method": "HSEsol", "program": "our DFT code", "structure_from": "HSEsol", "calculation": "the dielectric response", "qualified_as": {"refractive index": "of the electrons alone, at long wavelengths", "birefringence": "of the electrons alone, at long wavelengths; in size"}, "values": {"static permittivity": 9.02, "electronic permittivity": 2.92, "refractive index": 1.71, "birefringence": 0.0237}, "details": {"static permittivity": "a mean over directions, with 9.89 along a, 7.38 across it in the plane of a and b, and 9.78 normal to that of the calculated C2/c cell", "electronic permittivity": "a mean over directions, with 2.94 along a, 2.92 across it in the plane of a and b, and 2.92 normal to that of the calculated C2/c cell"}, "vCPU_hours": 21, "longest_run": "Our DFT code, HSEsol DFPT Γ-point phonons with their ground state (24 atoms, 18 k-points): 36 min on 32 vCPUs (Intel Xeon)"}, {"method": "PBE0", "program": "our DFT code", "structure_from": "PBE0", "calculation": "the dielectric response", "qualified_as": {"refractive index": "of the electrons alone, at long wavelengths", "birefringence": "of the electrons alone, at long wavelengths; in size"}, "values": {"static permittivity": 9.39, "electronic permittivity": 2.87, "refractive index": 1.69, "birefringence": 0.0228}, "details": {"static permittivity": "a mean over directions, with 10.3 along a, 7.62 across it in the plane of a and b, and 10.3 normal to that of the calculated C2/c cell", "electronic permittivity": "a mean over directions, with 2.88 along a, 2.86 across it in the plane of a and b, and 2.86 normal to that of the calculated C2/c cell", "refractive index": "a mean over directions, with 1.7 along a, 1.69 across it in the plane of a and b, and 1.69 normal to that of the calculated C2/c cell"}, "vCPU_hours": 16, "longest_run": "Our DFT code, PBE0 DFPT Γ-point phonons with their ground state (24 atoms, 18 k-points): 27 min on 32 vCPUs (Intel Xeon)"}, {"method": "r²SCAN0", "program": "our DFT code", "structure_from": "r²SCAN0", "calculation": "the dielectric response", "qualified_as": {"refractive index": "of the electrons alone, at long wavelengths", "birefringence": "of the electrons alone, at long wavelengths; in size"}, "values": {"static permittivity": 8.56, "electronic permittivity": 2.8, "refractive index": 1.67, "birefringence": 0.0208}, "details": {"static permittivity": "a mean over directions, with 9.32 along a, 7.14 across it in the plane of a and b, and 9.21 normal to that of the calculated C2/c cell", "electronic permittivity": "a mean over directions, with 2.81 along a, 2.79 across it in the plane of a and b, and 2.79 normal to that of the calculated C2/c cell", "refractive index": "a mean over directions, with 1.68 along a, 1.67 across it in the plane of a and b, and 1.67 normal to that of the calculated C2/c cell"}, "vCPU_hours": 15, "longest_run": "Our DFT code, r²SCAN0 DFPT Γ-point phonons with their ground state (24 atoms, 18 k-points): 25 min on 32 vCPUs (AMD EPYC)"}, {"method": "r²SCANh", "program": "our DFT code", "structure_from": "r²SCANh", "calculation": "the dielectric response", "qualified_as": {"refractive index": "of the electrons alone, at long wavelengths", "birefringence": "of the electrons alone, at long wavelengths; in size"}, "values": {"static permittivity": 8.81, "electronic permittivity": 2.9, "refractive index": 1.7, "birefringence": 0.0226}, "details": {"static permittivity": "a mean over directions, with 9.59 along a, 7.36 across it in the plane of a and b, and 9.46 normal to that of the calculated C2/c cell", "electronic permittivity": "a mean over directions, with 2.91 along a, 2.89 across it in the plane of a and b, and 2.89 normal to that of the calculated C2/c cell", "refractive index": "a mean over directions, with 1.71 along a, 1.7 across it in the plane of a and b, and 1.7 normal to that of the calculated C2/c cell"}, "vCPU_hours": 16, "longest_run": "Our DFT code, r²SCANh DFPT Γ-point phonons with their ground state (24 atoms, 18 k-points): 28 min on 32 vCPUs (Intel Xeon)"}]}}